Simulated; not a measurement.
{"formula": "YSi3N5", "space_group": "P2_12_12_1", "property": "point defect", "of": {"defect": "interstitial H"}, "method": {"name": "DD-RSH-CAM supercell at one k-point, with the atoms held where r²SCAN left them after a search in PBEsol, and corrected for its size", "program": "VASP 6.6.1, with our DFT code for the band gap and the permittivities, and pydefect 0.10.1 for the correction", "known_error": "Hydrogen's levels were 0.13 eV from measured ones on average in eight semiconductors, though in wide gaps it came out deep where a shallow state is also seen."}, "notes": ["Charges from +1 to −1 were calculated, in a supercell of 72 atoms whose images lie 9.1 Å apart. There, at one mean-value k-point, away from Γ, VASP relaxed eleven defect structures with PBEsol, and then, with r²SCAN, the best at each charge that the defect held. A relaxation stops, often at its first step in the second functional, once it is predicted to gain under 4 meV more in the first or 8 meV in the second, and that gain is counted. One that runs out of steps may have up to 50 meV left. The size correction (after Kumagai and Oba) uses a static permittivity of 12.4 to 17.3 by axis.", "VASP then ran DD-RSH-CAM on four of the defect's structures and on the perfect cell, with the atoms held. Those are the states that were stable in r²SCAN or might become so, and the hybrid hasn't tested any other charge. The valence-band top is the perfect cell's highest level, moved by r²SCAN's step from its k-point to the true top, and the gap of 5.9 eV is DD-RSH-CAM's by our DFT code. DD-RSH-CAM's share of exact exchange falls from 100% at short range to 21% at long range, which is the inverse of the crystal's electronic permittivity, and is half way between at 0.3 Å.", "Only its likeliest places were calculated, so a lower one may have been missed. Only the nearest neighbours are listed, so longer bonds may be left out.", "The remaining notes are on the crystal's structure and ground state.", "The gap in r²SCAN is typically 20 to 30% too narrow, by our tests."], "structure": {"cell": {"a": 4.715, "b": 7.74, "c": 11.158}, "sites": [["Y", "4a", 0.0034, 0.0536, 0.3201], ["Si", "4a", 0.0039, 0.7914, 0.5824], ["Si", "4a", 0.0318, 0.6626, 0.8354], ["Si", "4a", 0.0412, 0.9634, 0.0399], ["N", "4a", 0.0782, 0.8431, 0.9163], ["N", "4a", 0.1812, 0.8819, 0.1693], ["N", "4a", 0.183, 0.7045, 0.6994], ["N", "4a", 0.2048, 0.4782, 0.9002], ["N", "4a", 0.2275, 0.1452, 0.9839]], "relaxed_in": "r²SCAN", "starting_structure": "a guess, made by putting other elements into another crystal's structure, and relaxing or resizing it with learned potentials"}, "values": {"host_band_gap_eV": 5.9, "stable_charges": [1, -1], "transition_levels": [{"charges": "+1/-1", "above_valence_band_eV": 3.72, "below_conduction_band_eV": 2.18}]}, "ground_state": {"method": "r²SCAN", "program": "our DFT code", "energy_above_hull_meV_per_atom": 31, "magnetic_order": "none"}, "notes_on_the_results": {"notes": ["As the Fermi level rises through the gap, the defect's charge goes from +1 to −1. (+1/−1) lies 3.72 eV above the valence-band top and 2.18 eV below the conduction-band bottom. It takes more than one electron at once (negative U), and there the charge 0 lies 1.18 eV higher.", "Counting from the valence-band top, the study from r²SCAN's energies, in HSE06's gap of 5.1 eV, has (+1/−1) at 3.18 eV. That puts (+1/−1) 1.97 eV below HSE06's conduction-band bottom.", "At a charge of +1, it has 1 N at 1.04 Å. At a charge of −1, it has 1 Si at 1.54 Å and 1 Y at 2.02 Å."]}, "run_times": {"this_property": ["Our DFT code, r²SCAN DFPT permittivity and Born charges with their ground state (36 atoms, 30 k-points, further k-points of its own for the field's response): 28 s on 16 vCPUs (AMD EPYC).", "Our DFT code, RPA@r²SCAN dielectric matrix at one q-point with its ground state (36 atoms, 2 k-points, 1,699 empty bands, 150 eV screening cutoff): 54 s on 16 vCPUs (AMD EPYC).", "Our DFT code, DD-RSH-CAM single point (36 atoms, 18 k-points): 1.7 min on 16 vCPUs (AMD EPYC).", "Our DFT code, DD-RSH-CAM's screened stand-in single point with band energies (36 atoms, 18 k-points, bands at 6 k-points): 3.8 min on 16 vCPUs (AMD EPYC).", "Our DFT code, r²SCAN single point (36 atoms, 30 k-points): 22 s on 4 vCPUs (AMD EPYC).", "Our DFT code, HSE06 single point with band energies (36 atoms, 18 k-points, bands at 6 k-points): 3.4 min on 16 vCPUs (AMD EPYC).", "Our DFT code, r²SCAN single point with band energies (36 atoms, 72 k-points, bands at 4 k-points): 16 s on 16 vCPUs (AMD EPYC).", "Our DFT code, r²SCAN DFPT Γ-point phonons, permittivity and Born charges with their ground state (36 atoms, 30 k-points, further k-points of its own for the field's response): 2.4 min on 16 vCPUs (AMD EPYC).", "pydefect, finite-size charge corrections, 18 runs: 2 to 3 s each on 4 vCPUs, summing to 39 s.", "Its runs, timed or not, include those on the perfect crystal, and the semilocal search for the defect's structures."]}}